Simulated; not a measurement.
{"formula": "La4Co3Ni", "space_group": "Pmm2", "property": "magnetic ground state among collinear orders", "method": {"name": "r²SCAN", "program": "dft", "known_error": "On metals of V to Ni other than oxides and halides in our tests, it told rightly whether a magnet has a net moment or is an antiferromagnet in 82 of 96, made strong magnets' net moments 14% too large on average, and gave moments to 13 of 22 that have no magnetic order. Its competing phases and elements may have used any of our builds. Put on one zero, their energies agreed within 0.13 meV per atom in nine of ten, but about one magnetic run in fifty ended in another state."}, "notes": ["The moments are spins alone, and a site's is that within a sphere whose radius is about 0.4 of its atom's shortest bond.", "A label such as La2 counts that element's sites, in the structure's order.", "r²SCAN puts the magnetic metals Cr, Fe and Co too low in energy beside many of their compounds, so one that has been made can seem unstable, most of all where that element is among its competing phases.", "Plain r²SCAN's moments in the antiferromagnetic metals that we tested were about right where the measured ones are large, but 1 to 2 μB too high where those are about 2 μB or less. Plain r²SCAN also gives moments, small or large, to many metals that have no magnetic order."], "caution": "Some of these results are doubtful; see the notes after them.", "values": {"magnetic_order": "antiferromagnetic", "kind_of_order_is_decided_in_this_method": true, "net_moment_μB_per_formula_unit": 0.0, "site_moments_μB": {"La2": [0.04, -0.04], "La3": [0.04, -0.04], "Co1": [1.53, -1.53], "Co2": [1.53, -1.53], "Co3": [1.42, -1.42], "Ni": [0.31, -0.31]}, "list_of_orders": [{"order": "the ground state's order (spins opposed in none of the Co1–Co2 pairs at 2.26 Å, all of the Co1–Co1 pairs at 4.03 Å, half of the Co2–Co3 pairs at 5.67 Å, half of the Co1–Co3 pairs at 6.34 Å and half at 6.51 Å)", "energy_meV_per_magnetic_atom": -11.4}, {"order": "spins opposed in none of the Co1–Co2 pairs at 2.26 Å, none of the Co1–Co1 pairs at 4.03 Å, all of the Co2–Co3 pairs at 5.67 Å, all of the Co1–Co3 pairs at 6.34 Å and all at 6.51 Å", "energy_meV_per_magnetic_atom": 0}, {"order": "spins opposed in none of the Co1–Co2 pairs at 2.26 Å, none of the Co1–Co1 pairs at 4.03 Å, all of the Co2–Co3 pairs at 5.67 Å, all of the Co1–Co3 pairs at 6.34 Å and none at 6.51 Å", "energy_meV_per_magnetic_atom": 8.2}]}, "structure": {"cell": {"a": 4.017, "b": 3.921, "c": 12.424}, "sites": [["La", "1a", 0, 0, 0], ["La", "1b", 0, 0.5, 0.2656], ["La", "1c", 0.5, 0, 0.4949], ["La", "1d", 0.5, 0.5, 0.7668], ["Co", "1a", 0, 0, 0.6752], ["Co", "1b", 0, 0.5, 0.5871], ["Co", "1c", 0.5, 0, 0.1832], ["Ni", "1d", 0.5, 0.5, 0.072]], "relaxed_in": "r²SCAN", "starting_structure": "a calculated one from the Alexandria database"}, "ground_state": {"method": "r²SCAN", "program": "dft", "energy_above_hull_meV_per_atom": 100}, "notes_on_the_results": {"notes": ["By their coarse meshes of k-points, the list's energies can be several meV off.", "Spins are parallel out to 3.92 Å, and opposed in all of the Co1–Co1 pairs at 4.02 Å and in all of the Co2–Co2 pairs at 4.02 Å. The spins form (100) layers 2.0 Å apart, two up and two down.", "This is the lowest state found from 16 collinear starts. The list's distances and energies, per Co, are from rougher runs with fewer k-points, on the structure relaxed from parallel spins. With the two compared states relaxed and with the full k-points, this state lies 15.0 meV per Co below the state that parallel spins led to. Some spins of a parallel start turned over by themselves, so there is no relaxed parallel state to compare with. The list leaves out further states, from +11.4 up.", "In its magnetic order, a distortion strains the crystal by up to 0.2% and shifts atoms by up to 0.01 Å, which is averaged out in the structure that is given."]}}